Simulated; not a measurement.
{"formula": "Cs2ThU3O12", "space_group": "R-3m", "property": "refractive index and optical absorption", "method": {"name": "r²SCAN with spin–orbit coupling, by independent particles, with the shift that would give HSE06's gap without the coupling, and without excitons, local fields or phonons", "program": "dft", "known_error": "In our tests it missed 15 measured gaps of compounds of Tl, Pb or Bi by 0.4 eV on average, mostly too low, and eight refractive indices were 4% too high."}, "notes": ["Each transition is smeared by 0.1 eV, which limits how well an onset is placed.", "The remaining notes are on the crystal's structure and ground state.", "Where empty 5f levels set the gap, that in r²SCAN can be far narrower than a hybrid functional's, and we haven't tested it against measurement.", "With spin–orbit coupling a gap in r²SCAN is usually too narrow, so it needn't be nearer the real one than the gap without."], "caution": "Some of these results are doubtful; see the notes after them.", "values": {"refractive_index_at_long_wavelengths": 1.93, "electronic_permittivity": 3.72, "refractive_index_at_589_nm": 1.98, "refractive_index_at_589_nm_by_polarisation": {"across c": 1.99, "along c": 1.98}, "birefringence_at_long_wavelengths": 0.0, "birefringence_at_589_nm": 0.013, "abbe_number": 22, "onset_of_direct_absorption_at_1_per_μm_eV": 3.59, "onset_above_band_gap_eV": 0.13, "onset_of_direct_absorption_at_10_per_μm_eV": 4.36, "direct_absorption_at_589_nm_per_μm": 0, "efficiency_of_an_ideal_solar_cell_0.5_μm_thick_by_direct_absorption_percent": 1.0}, "structure": {"cell": {"a": 8.032, "c": 19.448}, "sites": [["Cs", "6c", 0, 0, 0.3817], ["Th", "3a", 0, 0, 0], ["U", "9d", 0.5, 0, 0.5], ["O", "18h", 0.1262, 0.8738, 0.1815], ["O", "18h", 0.1383, 0.8617, 0.9345]], "relaxed_in": "r²SCAN", "starting_structure": "a calculated one from the Alexandria database"}, "ground_state": {"method": "r²SCAN", "program": "dft", "energy_above_hull_meV_per_atom": 30, "magnetic_order": "none"}, "notes_on_the_results": {"notes": ["Every transition is moved up by 1.58 eV, which without the coupling would make the least direct gap 3.83 eV, as in HSE06. The coupling narrows r²SCAN's least direct gap by 0.38 eV, to 1.88 eV, which the shift makes 3.46 eV. It narrows r²SCAN's band gap by 0.38 eV, and the same change turns the 3.83 eV in HSE06 into 3.46 eV.", "Some polarisation reaches 1 per μm at 3.56 eV, and at 3.72 eV all of them do, a spread of 0.17 eV. By axis, it is first reached at 3.56 eV across c and 3.72 eV along c.", "Up to 10 eV, the mean ε₂, smoothed by 0.1 eV, has peaks of 2.8 at 6.2 eV and 3.6 at 8.6 eV.", "Without the coupling, by the same functional and shift, absorption would reach 1 per μm at 4.18 eV, which is 0.35 eV above its band gap of 3.83 eV; the spread between polarisations would be 0.31 eV; the index at 589 nm would be 1.99; the Abbe number would be 22.8; a film's efficiency would be 0.0%.", "With an empty 5f shell, the real absorption can begin far under HSE06's gap. UO₃'s begins about 1 eV under it (Wei et al., Chem. Sci. 16, 6744, 2025), and uranyl salts absorb from 2.5 eV (Skrodzki et al., Sci. Rep. 8, 11629, 2018), though our HSE06 gives UO₂F₂ a gap of 5.0 eV. r²SCAN misplaces the f levels of uranium, so the transitions from or to them are unreliable."]}, "run_times": {"this_property": ["r²SCAN single point (18 atoms, 3×3×3 k-mesh): 16 s on 4 vCPUs (Intel Xeon).", "HSE06 single point with band energies (18 atoms, 3×3×3 k-mesh, bands at 6 k-points): 2.0 min on 16 vCPUs (AMD EPYC).", "r²SCAN+SOC single point with band energies (18 atoms, 3×3×3 k-mesh, with a search for the band edges over many further k-points): 14 s on 16 vCPUs (Intel Xeon).", "r²SCAN+SOC single point with independent-particle optics (18 atoms, 50 k-points, 3,200-point k-mesh for the optics, 236 empty bands): 85 min on 32 vCPUs (Intel Xeon).", "r²SCAN single point with independent-particle optics (18 atoms, 50 k-points, 3,200-point k-mesh for the optics, 190 bands): 79 s on 16 vCPUs (AMD EPYC).", "r²SCAN single point with independent-particle optics (18 atoms, 4×4×4 k-mesh, 190 bands, k·p interpolation between the k-points): 3.0 min on 4 vCPUs (Intel Xeon).", "Together these used 47 vCPU-hours."]}}